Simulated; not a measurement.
{"formula": "LaMgPtAu", "space_group": "R3m", "property": "plasma frequency and Fermi velocity", "method": {"name": "r²SCAN", "program": "The DFT code and BoltzTraP2 26.3.1", "known_error": "In our tests on 28 metals, its plasma frequencies missed the measured ones by 13% in the median and were mostly too high, most of all in the magnets Fe and FeSn, at 1.7 and 2.6 times the measured."}, "notes": ["BoltzTraP2 interpolated the bands from 627 irreducible k-points. The sums over the Fermi surface are at 300 K, without spin–orbit coupling. The plasma frequency is Drude's, unscreened. All electrons are taken to have one mean free path λ, which isn't calculated. Correlations that make electrons heavier are left out."], "values": {"plasma_frequency_eV": 4.49, "rms_fermi_velocity_1e5_m_per_s": 6.42, "resistivity_times_mean_free_path_1e-16_ohm_m2": 17.1, "lowest_plasma_frequency_eV": 3.44, "highest_plasma_frequency_eV": 4.94, "resistivity_times_mean_free_path_along_best_axis_1e-16_ohm_m2": 14.4, "resistivity_times_mean_free_path_along_worst_axis_1e-16_ohm_m2": 27.4}, "structure": {"cell": {"a": 4.592, "c": 14.727}, "sites": [["La", "3a", 0, 0, 0], ["Mg", "3a", 0, 0, 0.491], ["Pt", "3a", 0, 0, 0.7854], ["Au", "3a", 0, 0, 0.2134]], "relaxed_in": "r²SCAN", "starting_structure": "a calculated one from the Alexandria database"}, "ground_state": {"method": "r²SCAN", "program": "dft", "energy_above_hull_meV_per_atom": 15, "magnetic_order": "none"}, "notes_on_the_results": {"notes": ["The plasma frequency is 4.94 eV in the ab plane and 3.44 along c, with a root mean square of 4.49. On their own k-mesh, these sums have 0.42 states per eV and atom at the Fermi level.", "The resistivity times λ is 14.4 × 10⁻¹⁶ Ω m² in the ab plane and 27.4 along c, with a harmonic mean of 17.1."]}, "run_times": {"this_property": ["r²SCAN single point with band energies, 4 runs (4 atoms, 675 k-points): from 9 s (bands at 94 k-points) to 24 s (bands at 320 k-points) on 4 vCPUs (AMD EPYC), summing to 77 s.", "r²SCAN single point with band energies (4 atoms, 675 k-points, bands at 627 k-points): 10 s on 16 vCPUs (AMD EPYC).", "BoltzTraP2, band interpolation and Boltzmann transport, 3 runs (4 atoms, 2 bands): from 7 s (264 irreducible k-points) to 8 s (627 irreducible k-points) on 4 vCPUs, summing to 23 s.", "Together these used 9.3 vCPU-minutes."]}}